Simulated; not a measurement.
{"formula": "Nb3Se5Cl7", "space_group": "P2_1/m", "property": "the gap and the moments in a hybrid functional", "method": {"name": "a hybrid functional, starting from the crystal as relaxed in r²SCAN+rVV10", "program": "dft", "settings": {"hybrid": "B3LYP"}, "run_in": "B3LYP", "as_run": ["The DFT code calculated the crystal as relaxed in r²SCAN+rVV10, with no atom moved, in B3LYP, which has 20% exact exchange at every range, with parameters fitted to molecules."], "in_general": "Bands and any moments are made self-consistent in the hybrid from the ground state's magnetic order, with atoms held and without spin–orbit coupling. The less a crystal screens, the more exact exchange it needs. In our tests against 125 nonmagnetic solids' measured gaps, HSE06 was mostly nearer where PBE0 gave under 5 eV, which averaged 0.5 too wide. PBE0 was nearer above. Beyond 6.5 eV both fell short. The DFT code gives the levels and the moments, and our own scripts find the band edges among them."}, "notes": ["The DFT code calculated the crystal as relaxed in r²SCAN+rVV10, with no atom moved, in B3LYP, which has 20% exact exchange at every range, with parameters fitted to molecules."], "structure": {"cell": {"a": 7.62, "b": 12.661, "c": 8.093, "beta": 106.88}, "sites": [["Nb", "2e", 0.0958, 0.25, 0.018], ["Nb", "4f", 0.4769, 0.1096, 0.4405], ["Se", "2e", 0.0719, 0.25, 0.7322], ["Se", "4f", 0.2112, 0.5298, 0.3728], ["Se", "4f", 0.3131, 0.026, 0.6548], ["Cl", "2e", 0.2103, 0.25, 0.3713], ["Cl", "2e", 0.5547, 0.25, 0.6833], ["Cl", "2e", 0.6754, 0.25, 0.3525], ["Cl", "4f", 0.1078, 0.6171, 0.9613], ["Cl", "4f", 0.3526, 0.1169, 0.0984]], "relaxed_in": "r²SCAN+rVV10", "starting_structure": "a measured one from the Crystallography Open Database"}, "values": {"band_gap_by_B3LYP_in_eV": 2.4}, "notes_on_the_results": {"notes": ["Band gap (B3LYP): 2.40 eV, indirect, from the zone-boundary point k = (0.5, 0, −0.5) to the zone-boundary point k = (0, 0, 0.5). The least direct gap is 2.44 eV, at the zone-boundary point k = (0.5, 0, −0.5). r²SCAN+rVV10's own gap is 1.25 eV, from the zone-boundary point k = (0.5, 0, 0) to the zone-boundary point k = (0, 0, 0.5), and its least direct gap is 1.29 eV. Here k is in the reciprocal axes of the conventional cell."]}, "run_times": {"this_calculation": ["B3LYP single point with band energies (30 atoms, 12 k-points, bands at 7 k-points): 56 s on 32 vCPUs (AMD EPYC)."]}}